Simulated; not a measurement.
{"formula": "Ru4Ga3B2", "space_group": "P4/mmm", "property": "Mössbauer parameters", "of": {"nucleus": "99Ru"}, "method": {"name": "r²SCAN", "program": "dft", "known_error": "In our tests its isomer shifts missed 11 measured ones by 0.06 mm/s on average, of a range of 1.9."}, "notes": ["The parameters are for atoms at rest. Velocities are for the γ ray of 89.4 keV. The coupling is eQVzz, for the excited level's tabulated quadrupole moment Q of +231 mb (Stone, IAEA, INDC(NDS)-0833, 2021). A site's number counts its element's sites in the structure's order.", "The isomer shift is against Ru metal, from the density at the nucleus by a straight line that is fitted to the measured shifts of 11 sites. Four of those are complex ions, which we calculated in salts of our own choice. We haven't compared this nucleus's calculated couplings with measured ones.", "Where the asymmetry is near 1, the signs and Vzz's axis say little."], "structure": {"cell": {"a": 8.553, "c": 2.918}, "sites": [["Ru", "4j", 0.3223, 0.3223, 0], ["Ru", "4l", 0.2558, 0, 0], ["Ga", "1b", 0, 0, 0.5], ["Ga", "1d", 0.5, 0.5, 0.5], ["Ga", "4o", 0.1485, 0.5, 0.5], ["B", "4k", 0.1923, 0.1923, 0.5]], "relaxed_in": "r²SCAN", "starting_structure": "a guess, made by putting other elements into another crystal's structure, and relaxing or resizing it with learned potentials"}, "values": {"sites": {"Ru1": {"isomer_shift_mm_per_s": -0.47, "quadrupole_coupling_mm_per_s": -0.14, "Vzz_1e21_V_per_m2": -1.8, "asymmetry": 0.16, "Vzz_axis": "along c"}, "Ru2": {"isomer_shift_mm_per_s": -0.53, "quadrupole_coupling_mm_per_s": 0.36, "Vzz_1e21_V_per_m2": 4.71, "asymmetry": 0.82, "Vzz_axis": "at right angles to c"}}, "mean_isomer_shift_mm_per_s": -0.5}, "ground_state": {"method": "r²SCAN", "program": "dft", "energy_above_hull_meV_per_atom": 66, "magnetic_order": "none"}, "notes_on_the_results": {"notes": ["By Löwdin's projections, Ru1's d orbitals hold 7.47 electrons, and dxy + dx²−y² − (dxz + dyz)/2 − dz² is +0.02, with z along the axis of Vzz; Ru2's d orbitals hold 7.35 electrons, and dxy + dx²−y² − (dxz + dyz)/2 − dz² is −0.28, with z along the axis of Vzz. These counts move charge from anions to cations, so they compare only between sites with like neighbours, and to about 0.03 electron. A positive imbalance makes Vzz more positive, but uneven p orbitals, which aren't counted, often outweigh it."]}, "run_times": {"this_property": ["r²SCAN single point with electric field gradients (18 atoms, 864 k-points): 17 s on 16 vCPUs (Intel Xeon).", "r²SCAN single point with electric field gradients (18 atoms, 384 k-points): 43 s on 4 vCPUs (Intel Xeon).", "r²SCAN single point (18 atoms, 384 k-points): 60 s on 4 vCPUs (Intel Xeon).", "Together these used 11 vCPU-minutes."]}}